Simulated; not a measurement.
{"formula": "Na3LaY2Se6", "space_group": "C2/m", "property": "effective masses", "method": {"name": "r²SCAN+rVV10 without spin–orbit coupling or phonons, as the bare bands' conductivity masses, averaged over each edge's carriers at 300 K", "program": "The DFT code and BoltzTraP2 26.3.1", "known_error": "In our tests against HSE06 with spin–orbit coupling, r²SCAN's mean masses were 8% off for the electrons of 12 semiconductors and 13% off for the holes of nine, which were mostly too light."}, "notes": ["A carrier's mass is the harmonic mean over directions.", "The distance to the next band is the least at one k-point, among the states within 0.1 eV of the edge.", "Coordinates of k are in the reciprocal axes of the conventional cell.", "The remaining notes are on the crystal's structure and ground state.", "The gap in r²SCAN+rVV10 is typically 20 to 30% too narrow, by our tests."], "values": {"electron_mass_mₑ": 0.56, "electron_masses_by_direction_mₑ": {"along b": 0.52, "at 6° from a": 0.53, "at 6° from the normal to the ab plane": 0.66}, "electron_density_of_states_mass_mₑ": 1.3, "effective_density_of_conduction_states_at_300_K_per_cm3": 3.8e+19, "conduction_bottom_at": "zone-boundary point k = (0, 1, 0)", "distance_to_the_next_conduction_band_eV": 0.32, "hole_mass_mₑ": 1.2, "hole_masses_by_direction_mₑ": {"normal to the ab plane": 0.95, "along b": 1.4, "along a": 1.4}, "hole_density_of_states_mass_mₑ": 3.0, "effective_density_of_valence_states_at_300_K_per_cm3": 1.3e+20, "valence_top_at": "Γ", "distance_to_the_next_valence_band_eV": 0.0}, "structure": {"cell": {"a": 7.263, "b": 12.58, "c": 7.279, "beta": 109.47}, "sites": [["Na", "2a", 0, 0, 0], ["Na", "4g", 0, 0.3349, 0], ["La", "2d", 0, 0.5, 0.5], ["Y", "4h", 0, 0.1669, 0.5], ["Se", "4i", 0.2337, 0, 0.7366], ["Se", "8j", 0.2514, 0.3274, 0.7357]], "relaxed_in": "r²SCAN+rVV10", "starting_structure": "a calculated one from the Alexandria database"}, "ground_state": {"method": "r²SCAN+rVV10", "program": "dft", "energy_above_hull_meV_per_atom": 6, "magnetic_order": "none"}, "notes_on_the_results": {"notes": ["Two bands meet at the valence top, to within 5 meV."]}, "run_times": {"this_property": ["r²SCAN+rVV10 single point with band energies, 6 runs (12 atoms, 36 k-points): from 17 s (bands at 63 k-points) to 38 s (bands at 320 k-points) on 16 vCPUs (Intel Xeon), summing to 2.8 min.", "BoltzTraP2, band interpolation and Boltzmann transport (12 atoms, 6 bands, 704 irreducible k-points): 31 s on 4 vCPUs (Intel Xeon).", "Together these used 47 vCPU-minutes."]}}